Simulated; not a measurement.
{"formula": "NaNiUSe3", "space_group": "Cmcm", "property": "orbital make-up of the electronic states", "method": {"name": "r²SCAN, with Löwdin's projections of the states", "program": "our DFT code", "known_error": "In our tests on 61 crystals, our DFT code and VASP agreed within 0.05 eV on a centre and 1 point on a share nine times in ten, but another choice of orbitals often changes a share by 10 to 60% of itself, and typically moves a centre by 0.1 eV, or by 0.3 for an early metal's d and 0.7 for a metal's p."}, "notes": ["Our DFT code projects the states on free atoms' orbitals, made orthogonal by Löwdin's method, and our own script averages over energy, so counts and shares are approximate.", "A shell's centre is the mean energy of the middle 80% of its filled states, over all its element's atoms, and its marks are the means around their 10% and 90% points. Its count includes its share of the bonds, so a formally empty shell has one too.", "Energies are from the Fermi level, and states are counted down to −12 eV, or −17 for U 6d and Se 4p. A shell may have gaps between its marks, so its centre is a mean and needn't be a level. Weight in a distant band can pull a mark far out, and the centre too.", "In reality the 5f states of U are much changed by spin–orbit coupling and by correlation, which are left out, so their figures are only a rough guide.", "Densities of states are of both spins, and are converged to about 5%, except beside narrow peaks and in dips. Those at the Fermi level are averaged over about 0.1 eV, so beside a steep edge they take in its tail.", "The rest of the states lies in shells that aren't named, such as most elements' outer s, or in no orbital, as between the atoms. Most metals' empty p shells aren't projected on, so their neighbours' counts and shares take in part of that weight.", "The d shell of U is wide enough to take in part of the neighbours' states, so its weight in the filled states and at the Fermi level can be too high.", "These states are calculated without spin–orbit coupling, which would split Se 4p.", "The remaining notes are on the crystal's structure and ground state.", "A partly filled 5f shell has several states in r²SCAN, and a calculation can end in one that is up to 0.1 eV per atom above the lowest, with another gap and another ranking of the magnetic orders.", "The ground state's moments on uranium are the spins alone, without the orbital moments that spin–orbit coupling brings. The real moments on uranium, and their order, may be quite different, or they may vanish.", "r²SCAN puts the filled 5f levels of uranium too high and the empty ones too low, which can close a gap, and then makes its magnetic order unreliable.", "Without a U, r²SCAN can turn an insulating sulfide or selenide with moments into a metal, as r²SCAN did GaV₄S₈ in our tests, though most such metals had no gap in HSE06 either.", "r²SCAN can give a metal moments that are too large, or that the real one lacks, and can choose the wrong order."], "caution": "The crystal's structure or ground state is in some doubt; see the notes after the results.", "structure": {"cell": {"a": 3.974, "b": 13.5, "c": 10.624}, "sites": [["Na", "4c", 0, 0.2465, 0.25], ["Ni", "4c", 0, 0.5258, 0.25], ["U", "4a", 0, 0, 0], ["Se", "4c", 0, 0.9247, 0.25], ["Se", "8f", 0, 0.3632, 0.5749]], "relaxed_in": "r²SCAN", "starting_structure": "a calculated one from the Open Quantum Materials Database"}, "values": {"filled_shells": {"Ni 3d": {"electrons_per_atom": 8.7, "centre_eV": -1.72, "lower_mark_eV": -3.6, "upper_mark_eV": -0.5}, "U 6d": {"electrons_per_atom": 2.6, "centre_eV": null, "lower_mark_eV": null, "upper_mark_eV": -1.0}, "U 5f": {"electrons_per_atom": 3.0, "centre_eV": -0.75, "lower_mark_eV": -2.8, "upper_mark_eV": -0.2}, "Se 4p": {"electrons_per_atom": 4.5, "centre_eV": -3.22, "lower_mark_eV": -4.7, "upper_mark_eV": -1.3}}, "states_at_the_fermi_level_per_eV_per_atom": 0.36, "mean_states_per_eV_per_atom_in_ranges_from_the_fermi_level": {"−1.5 to 0 eV": 1.03, "−0.3 to 0 eV": 0.72, "0 to 0.3 eV": 0.31, "0 to 1.5 eV": 0.54}, "shares_at_the_fermi_level_percent": {"U 5f": 51, "Ni 3d": 30, "Se 4p": 12, "U 6d": 6, "the rest": 2}, "states_at_the_fermi_level_per_eV_per_atom_of_its_element": {"Ni 3d": 0.64, "U 6d": 0.12, "U 5f": 1.1, "Se 4p": 0.085}}, "ground_state": {"method": "r²SCAN", "program": "our DFT code", "energy_above_hull_meV_per_atom": 27, "magnetic_order": "ferrimagnetic", "kind_of_order_is_decided_in_this_method": false}, "notes_on_the_results": {"notes": ["Part of U 6d lies far down, among the s bands, which pull its lower mark down to −13.1 eV, and can pull its centre too, which comes out at −4.36 eV, so neither is given as a value.", "Within 1.5 eV of the Fermi level the density of states, per eV and atom and averaged over about 0.1 eV, is highest (1.50) at −0.85 eV. It stays above half of that from −1.08 to −0.18 eV. Within 1.5 eV of the Fermi level it is lowest (0.30) at +0.25 eV.", "The remaining notes are on the crystal's structure and ground state.", "The magnetic order is undecided, since the lowest states are too close to rank with confidence."]}, "run_times": {"this_property": ["Our DFT code, r²SCAN single point with density of states (12 atoms, 324 k-points, 2,023-point k-mesh for the density of states, spin-polarised): 2.8 min on 16 vCPUs (AMD EPYC)."]}}